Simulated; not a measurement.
{"series": "Guests making the same hops into vacancies of amorphous TiSi, in which only the guest changes", "guest": "Si", "host": "amorphous TiSi", "what": "One Si atom on a site of Ti, hopping into a vacancy of that site's element beside it. A real glass needn't diffuse by vacancies, which can close up, above all when it's warm.", "method": "Plane-wave PAW DFT in our DFT code, in neutral cells at the host's own lattice, with a Gaussian smearing of 0.1 eV and no vibrational terms. r²SCAN relaxed the atoms to about 0.025 eV/Å, and ran climbing-image elastic bands to 0.06, at the one k-point (¼, ¼, ¼) and without the program's default test that a top has only one unstable direction. Its energies are single points with a search for lower electronic states, on a shifted 2×2×2 mesh, with a smooth cutoff centred on 510 eV, and are extrapolated to no smearing. PBEsol and RPBE have the same structures, scaled to the host's volume in that functional, with no relaxation or search of their own, so a very low barrier can come out negative. They start from r²SCAN's state, or for a foreign guest from V to Ni afresh, with a moment on it.", "search": "The learned potential PET-MAD-S 1.6 tried 24 random vacancies, each with up to three of its nearest like atoms. 23 stayed open at both ends of a hop with a barrier, and each took its easiest such hop. r²SCAN ran 12 of them for the host's own atom, and these are among those that it confirmed. So they aren't a fair sample of all its sites, and probably favour that atom over a guest. A guest starts from that atom's band. The potential also relaxed three bowed paths for it, and r²SCAN ran the lowest that went another way, if that was about as low. Other neighbours' hops, and the vacancy's way back round the guest, weren't tried.", "definitions": "The substitution energy is that of exchanging a host atom for the guest, with both elements as reservoirs. It and the binding count from any lower state to which the host relaxed once its atom was put back (host_settled_by_eV). A vacancy's formation energy is against its own element too. The binding is positive where the guest makes the vacancy cheaper to form. The barrier is the path's top over its start. The activation over the host's own atom is the guest's barrier, less that atom's on the same hop and less the binding. An element's reference is its crystal, relaxed in each functional: diamond-type Si; hexagonal close-packed Ti. A rate is (kT/h) exp(−barrier/kT), with that prefactor assumed, for a guest that is already at the start. It ignores the hop back, and so is no rate of diffusion. Neighbours lie within 0.45 Å of the sum of the two covalent radii. Charges and volumes are Bader's, and are null where the program warned of unstable basins at or beside the guest, and for Be, whose charges proved erratic. Moments are Hirshfeld's, and in a host that is otherwise no magnet a small one on the cell alone may be an artefact. atoms_near lists those within 3.6 Å of the guest, by their x, y and z from it in Å. band is at the one k-point, and gives each image's distance of the guest from its start in Å, and its energy in eV. Of the other bands, an unfinished one was usually stopped as too high, so its top is no saddle, and one to no well ends under 0.05 eV below its top. band's_warnings are the program's own codes. estimated_change_at_a_relaxed_volume_eV comes from the pressures and the bulk modulus, and isn't included in any value.", "lab_check": "This sort of host hasn't been checked. In metallic glasses, changes between guests in the main method's mean activation over the host's own atom missed those in measured activation energies of diffusion by 105% of their size.", "known_errors": "Sites differ, and one guest's barriers in one host scatter by a median 60% of their mean. A missed path leaves a barrier too high. Twice as many bowed paths from another seed moved 48 barriers by a mean of 0.000 eV (0.0% of their mean size). Going from the one k-point to the mesh moved 1309 barriers of voids and vacancies by a mean of 0.05 eV (5% of their mean size), and a 3×3×3 mesh then moved 16 voids' barriers by a mean of 0.02 eV (1% of their mean size). VASP's r²SCAN, on the same structures, differed from 23 barriers by a mean of 0.005 eV (0.5% of their mean size). The test of a top's order left 13 voids' barriers unchanged, 12 of them in metallic glasses. Three more, in trial cells of nitrides, gave no comparison, as the repeat found a lower start. No larger cell was tried.", "the_host": {"cells": "3 periodic cells with no surface, chosen from four or five for a low energy and no strong Bragg peak, though so small a cell can be partly ordered or demixed. Learned potentials quenched them from the melt (NEP89, under 1 GPa, at about 2, 10 and 30 K/ps). The learned PET-MAD-S 1.6 annealed each briefly and kept whichever of 450 or more local disturbances, swaps of unlike atoms among them, lowered it, and r²SCAN relaxed it to about zero stress. Such a glass can still settle further, and a deposited film can be more porous, less pure or crystalline.", "atoms_in_a_cell": {"Si": 54, "Ti": 54}, "in_r²SCAN_without_spin": {"density_g_cm3": 4.21, "one_cell's_rough_bulk_modulus_GPa": 140, "states_at_the_Fermi_level_per_eV_and_atom": 0.58, "mean_Bader_charges_e": {"Si": -1.16, "Ti": 1.16}}}, "over_the_hops": {"on_Ti_sites": {"substitution_energy_eV": {"count": 4, "mean": {"r²SCAN": 1.71, "PBEsol": 1.36, "RPBE": 1.49}, "r²SCAN's_range": [1.13, 2.42], "r²SCAN's_standard_error": 0.3, "methods'_agreement_beyond_0.05_eV": {"on_each_member's_sign": {"agree": 4, "disagree": 0}, "on_each_pair's_order": {"agree": 6, "disagree": 0}}}, "binding_to_the_vacancy_eV": {"count": 2, "mean": {"r²SCAN": -0.27, "PBEsol": -0.31, "RPBE": -0.25}, "r²SCAN's_range": [-0.29, -0.24], "r²SCAN's_standard_error": 0.03, "methods'_agreement_beyond_0.05_eV": {"on_each_member's_sign": {"agree": 2, "disagree": 0}, "on_each_pair's_order": {"agree": 0, "disagree": 0, "too_close_to_tell": 1}}}, "barrier_eV": {"count": 3, "mean": {"r²SCAN": 0.48, "PBEsol": 0.5, "RPBE": 0.42}, "r²SCAN's_range": [0.34, 0.72], "r²SCAN's_standard_error": 0.12, "methods'_agreement_beyond_0.05_eV": {"on_each_member's_sign": {"agree": 3, "disagree": 0}, "on_each_pair's_order": {"agree": 2, "disagree": 0, "too_close_to_tell": 1}}}, "activation_over_the_host's_own_atom_eV": {"count": 2, "mean": {"r²SCAN": -0.31, "PBEsol": -0.4, "RPBE": -0.29}, "r²SCAN's_range": [-0.45, -0.17], "r²SCAN's_standard_error": 0.14, "methods'_agreement_beyond_0.05_eV": {"on_each_member's_sign": {"agree": 2, "disagree": 0}, "on_each_pair's_order": {"agree": 1, "disagree": 0}}}}}, "hops": [{"hop": 1, "cell": 1, "between_sites_of": "Ti", "barrier_eV": {"r²SCAN": 0.38, "PBEsol": 0.36, "RPBE": 0.36}, "end_over_start_eV": {"r²SCAN": -0.29, "PBEsol": -0.41, "RPBE": -0.26}, "substitution_energy_eV": {"r²SCAN": 1.13, "PBEsol": 0.78, "RPBE": 0.92}, "binding_to_the_vacancy_eV": {"r²SCAN": -0.24, "PBEsol": -0.26, "RPBE": -0.23}, "activation_over_the_host's_own_atom_eV": {"r²SCAN": -0.17, "PBEsol": -0.2, "RPBE": -0.12}, "barrier_of_the_host's_own_atom_eV": {"r²SCAN": 0.79, "PBEsol": 0.83, "RPBE": 0.7}, "vacancy's_formation_energy_with_no_guest_eV": {"r²SCAN": 2.57, "PBEsol": 2.69, "RPBE": 2.38}, "log10_of_the_hop's_rate_per_s": {"100 °C": {"r²SCAN": 7.7, "PBEsol": 8.0, "RPBE": 8.1, "spread": 0.4}, "400 °C": {"r²SCAN": 10.3, "PBEsol": 10.4, "RPBE": 10.5, "spread": 0.2}}, "in_r²SCAN": {"with_no_vacancy": {"distance_from_the_site_Å": 0.3, "neighbours": {"Si": {"count": 2, "shortest_Å": 2.52, "mean_Å": 2.55}, "Ti": {"count": 6, "shortest_Å": 2.57, "mean_Å": 2.74}}, "charge_e": -0.71, "volume_Å³": 17.7, "moment_μB": 0.0}, "at_the_start": {"neighbours": {"Si": {"count": 2, "shortest_Å": 2.57, "mean_Å": 2.59}, "Ti": {"count": 5, "shortest_Å": 2.56, "mean_Å": 2.74}}, "charge_e": -0.53, "volume_Å³": 18.3, "moment_μB": 0.0, "atoms_near": "Ti 2.09 0.91 1.16; Ti -1.04 -1.28 -1.96; Si -0.28 1.85 1.75; Si -1.53 -1.79 1.11; Si 0.55 -2.64 -0.49; Ti 0.04 -0.54 2.72; Ti -2.53 0.76 0.85; Si 2.05 -1.61 1.08; Ti 0.31 1.96 -2.28; Si -2.20 1.02 -1.80; Si -1.28 2.87 -0.45; Si 2.61 1.80 -1.20; Si 0.81 -0.23 -3.47"}, "at_the_top": {"neighbours": {"Si": {"count": 2, "shortest_Å": 2.52, "mean_Å": 2.55}, "Ti": {"count": 3, "shortest_Å": 2.49, "mean_Å": 2.62}}, "charge_e": -0.34, "volume_Å³": 18.6, "moment_μB": 0.0, "atoms_near": "Ti -1.88 -1.05 -1.26; Ti 1.29 1.09 1.84; Si -0.40 -2.47 0.26; Si 1.19 -1.43 1.77; Si 1.73 1.98 -0.52; Si -0.01 0.01 -2.75; Ti -0.59 2.23 -1.69; Si -1.12 1.98 2.29; Si -2.43 -1.51 1.80; Si -3.04 1.25 -1.12; Ti 0.95 -2.33 -2.42; Ti -0.79 -0.33 3.39; Si 2.19 -2.73 -0.18"}, "moving_most_across_the_top": "the guest", "at_the_end": {"neighbours": {"Si": {"count": 3, "shortest_Å": 2.47, "mean_Å": 2.53}, "Ti": {"count": 4, "shortest_Å": 2.64, "mean_Å": 2.73}}, "charge_e": -0.35, "volume_Å³": 17.8, "moment_μB": 0.0}, "jump_Å": 3.02, "neighbours_left_behind": 6, "other_atoms_that_moved_over_1_Å": ["Si 1.1"], "band": [[0.0, 0.0], [0.5, 0.15], [1.1, 0.34], [1.9, 0.0], [2.0, -0.16], [2.1, -0.61], [2.5, -0.44], [3.0, -0.39]], "band's_warnings": ["neb_end_point"], "moved_with_spin": false, "rise_in_the_cell's_pressure_from_start_to_top_GPa": 0.02, "estimated_change_at_a_relaxed_volume_eV": {"barrier": 0.0}}, "notes_on_the_results": {"doubts": ["At the end, a host atom lies over 1 Å from its place in the hop of the host's own atom."]}}, {"hop": 2, "cell": 1, "between_sites_of": "Ti", "no_barrier": "From both sites the guest relaxed to within 1 Å of one place, so it makes no hop between them.", "no_binding": "The guest's places with and without the vacancy are 2.5 Å apart, so the difference between two sites would count as binding.", "doubts": ["At the start, the guest lies over 1 Å from its place in the hop of the host's own atom."], "substitution_energy_eV": {"r²SCAN": 2.42, "PBEsol": 1.93, "RPBE": 2.08}, "barrier_of_the_host's_own_atom_eV": {"r²SCAN": 0.69, "PBEsol": 0.48, "RPBE": 0.59}, "vacancy's_formation_energy_with_no_guest_eV": {"r²SCAN": 2.22, "PBEsol": 2.21, "RPBE": 2.04}, "in_r²SCAN": {"with_no_vacancy": {"distance_from_the_site_Å": 0.5, "neighbours": {"Si": {"count": 4, "shortest_Å": 2.45, "mean_Å": 2.51}, "Ti": {"count": 3, "shortest_Å": 2.61, "mean_Å": 2.71}}, "charge_e": -0.3, "volume_Å³": 15.6, "moment_μB": 0.0}, "at_the_start": {"neighbours": {"Si": {"count": 4, "shortest_Å": 2.41, "mean_Å": 2.47}, "Ti": {"count": 3, "shortest_Å": 2.54, "mean_Å": 2.72}}, "charge_e": -0.34, "volume_Å³": 16.0, "moment_μB": 0.0, "atoms_near": "Si -1.33 0.55 -1.93; Si 2.06 -0.84 1.09; Si 1.69 1.26 -1.33; Si 0.98 -2.22 -0.66; Ti -1.61 -1.83 -0.72; Ti 1.36 1.74 1.33; Si -0.79 2.61 -0.27; Si -0.89 -1.83 1.89; Si -0.24 0.15 2.91; Ti 0.71 -0.69 -2.88; Ti 3.14 -0.92 -1.47"}}}, {"hop": 3, "cell": 2, "between_sites_of": "Ti", "no_binding": "The guest's places with and without the vacancy are 1.1 Å apart, so the difference between two sites might count as binding.", "barrier_eV": {"r²SCAN": 0.72, "PBEsol": 0.92, "RPBE": 0.63}, "end_over_start_eV": {"r²SCAN": 0.67, "PBEsol": 0.9, "RPBE": 0.57}, "substitution_energy_eV": {"r²SCAN": 1.3, "PBEsol": 1.0, "RPBE": 1.19}, "barrier_of_the_host's_own_atom_eV": {"r²SCAN": 1.09, "PBEsol": 1.05, "RPBE": 1.0}, "vacancy's_formation_energy_with_no_guest_eV": {"r²SCAN": 1.97, "PBEsol": 2.03, "RPBE": 1.84}, "log10_of_the_hop's_rate_per_s": {"100 °C": {"r²SCAN": 3.1, "PBEsol": 0.5, "RPBE": 4.4, "spread": 3.9}, "400 °C": {"r²SCAN": 7.7, "PBEsol": 6.3, "RPBE": 8.5, "spread": 2.2}}, "in_r²SCAN": {"with_no_vacancy": {"distance_from_the_site_Å": 0.1, "neighbours": {"Si": {"count": 3, "shortest_Å": 2.45, "mean_Å": 2.53}, "Ti": {"count": 7, "shortest_Å": 2.72, "mean_Å": 2.94}}, "charge_e": -0.47, "volume_Å³": 17.9, "moment_μB": 0.0}, "at_the_start": {"neighbours": {"Si": {"count": 2, "shortest_Å": 2.42, "mean_Å": 2.5}, "Ti": {"count": 5, "shortest_Å": 2.62, "mean_Å": 2.75}}, "charge_e": -0.55, "volume_Å³": 18.7, "moment_μB": 0.0, "atoms_near": "Si -1.50 -0.75 -1.74; Si 1.88 1.09 -1.41; Ti 1.04 -1.27 -2.04; Ti -2.48 0.81 0.25; Ti 2.54 -0.42 0.66; Ti 0.58 1.07 2.39; Si 1.03 -2.52 0.51; Ti -0.15 1.15 -2.93; Si -1.75 -0.21 2.62; Si 2.19 2.25 0.65; Si 1.18 -1.39 2.64; Si -1.33 2.81 -1.36"}, "at_the_top": {"neighbours": {"Si": {"count": 4, "shortest_Å": 2.48, "mean_Å": 2.53}, "Ti": {"count": 2, "shortest_Å": 2.56, "mean_Å": 2.59}}, "charge_e": -0.22, "volume_Å³": 17.1, "moment_μB": 0.0, "atoms_near": "Si -2.38 -0.49 -0.51; Si -0.28 1.71 1.79; Si -0.16 -2.30 -1.01; Ti -1.53 1.90 -0.79; Ti 0.95 -1.86 1.56; Si 2.47 -0.81 -0.31; Si -0.04 1.00 -2.62; Si -0.85 -0.46 2.80; Si 2.54 0.22 1.89"}, "moving_most_across_the_top": "the guest", "at_the_end": {"neighbours": {"Si": {"count": 4, "shortest_Å": 2.35, "mean_Å": 2.45}, "Ti": {"count": 3, "shortest_Å": 2.55, "mean_Å": 2.74}}, "charge_e": -0.45, "volume_Å³": 17.3, "moment_μB": 0.0}, "jump_Å": 2.85, "neighbours_left_behind": 6, "other_atoms_that_moved_over_1_Å": [], "band": [[0.0, 0.0], [0.1, 0.16], [0.3, 0.25], [0.7, 0.32], [1.5, 0.71], [2.0, 0.69], [2.1, 0.68], [2.0, 0.68], [2.3, 0.72], [2.8, 0.67], [2.9, 0.66]], "other_bands'_tops_eV": ["0.75"], "moved_with_spin": false, "rise_in_the_cell's_pressure_from_start_to_top_GPa": 0.73, "estimated_change_at_a_relaxed_volume_eV": {"barrier": 0.03}}}, {"hop": 4, "cell": 3, "between_sites_of": "Ti", "barrier_eV": {"r²SCAN": 0.34, "PBEsol": 0.23, "RPBE": 0.29}, "end_over_start_eV": {"r²SCAN": -0.09, "PBEsol": -0.04, "RPBE": -0.05}, "substitution_energy_eV": {"r²SCAN": 2.0, "PBEsol": 1.72, "RPBE": 1.78}, "binding_to_the_vacancy_eV": {"r²SCAN": -0.29, "PBEsol": -0.35, "RPBE": -0.27}, "activation_over_the_host's_own_atom_eV": {"r²SCAN": -0.45, "PBEsol": -0.6, "RPBE": -0.47}, "barrier_of_the_host's_own_atom_eV": {"r²SCAN": 1.08, "PBEsol": 1.18, "RPBE": 1.02}, "vacancy's_formation_energy_with_no_guest_eV": {"r²SCAN": 2.47, "PBEsol": 2.56, "RPBE": 2.29}, "log10_of_the_hop's_rate_per_s": {"100 °C": {"r²SCAN": 8.3, "PBEsol": 9.8, "RPBE": 9.0, "spread": 1.5}, "400 °C": {"r²SCAN": 10.6, "PBEsol": 11.4, "RPBE": 11.0, "spread": 0.8}}, "in_r²SCAN": {"with_no_vacancy": {"distance_from_the_site_Å": 0.9, "neighbours": {"Si": {"count": 2, "shortest_Å": 2.4, "mean_Å": 2.43}, "Ti": {"count": 5, "shortest_Å": 2.71, "mean_Å": 2.83}}, "charge_e": -0.44, "volume_Å³": 19.2, "moment_μB": 0.0}, "at_the_start": {"neighbours": {"Si": {"count": 2, "shortest_Å": 2.41, "mean_Å": 2.44}, "Ti": {"count": 4, "shortest_Å": 2.6, "mean_Å": 2.74}}, "charge_e": -0.45, "volume_Å³": 20.2, "moment_μB": 0.0, "atoms_near": "Si -0.31 -1.17 2.09; Si 1.58 1.88 -0.08; Ti -2.09 0.62 1.43; Ti 2.71 -0.33 -0.17; Ti 0.53 -2.74 -0.25; Ti 0.57 1.36 2.43; Si 1.49 -1.28 -2.35; Si -1.78 -2.15 -1.28; Si 2.09 -1.21 2.30; Si -2.06 -0.37 -2.80; Si 0.37 2.75 -2.16; Ti -2.31 -2.43 1.26"}, "at_the_top": {"neighbours": {"Si": {"count": 3, "shortest_Å": 2.38, "mean_Å": 2.52}, "Ti": {"count": 2, "shortest_Å": 2.56, "mean_Å": 2.7}}, "charge_e": -0.25, "volume_Å³": 19.4, "moment_μB": 0.0, "atoms_near": "Si 2.02 1.26 0.09; Ti -1.92 0.00 1.69; Si 0.49 1.79 -1.80; Si 0.09 -1.66 1.99; Ti 0.88 0.88 2.54; Si -2.82 0.97 -0.63; Si -1.62 -1.03 -2.71; Ti 3.19 -0.92 -0.19; Si -1.33 -2.82 -1.25; Ti 0.97 -3.35 -0.22; Si 1.91 -1.86 -2.30; Si -1.24 2.40 2.37"}, "moving_most_across_the_top": "the guest", "at_the_end": {"neighbours": {"Si": {"count": 3, "shortest_Å": 2.4, "mean_Å": 2.46}, "Ti": {"count": 4, "shortest_Å": 2.6, "mean_Å": 2.71}}, "charge_e": -0.5, "volume_Å³": 18.7, "moment_μB": 0.0}, "jump_Å": 2.81, "neighbours_left_behind": 3, "other_atoms_that_moved_over_1_Å": [], "band": [[0.0, 0.0], [0.2, 0.12], [0.8, 0.33], [1.3, 0.2], [1.8, 0.1], [2.2, 0.23], [2.5, 0.1], [2.8, -0.07]], "other_bands'_tops_eV": ["0.33"], "moved_with_spin": false, "rise_in_the_cell's_pressure_from_start_to_top_GPa": -0.27, "estimated_change_at_a_relaxed_volume_eV": {"barrier": 0.0}}}], "run_times": ["r²SCAN relaxations and elastic bands in our DFT code, for a hop into a vacancy, 4 runs (107 atoms): 23 to 32 s each on one H200.", "searches for lower electronic states, and single points in r²SCAN, PBEsol and RPBE, in our DFT code, 6 runs (107 to 108 atoms): 31 to 106 s each on one H200.", "a search for paths on the learned potential PET-MAD-S 1.6, 4 runs (107 atoms): 83 to 781 s each on 4 vCPUs (AMD EPYC, Intel Xeon).", "r²SCAN relaxations and elastic bands in our DFT code, for a hop into a vacancy, 4 runs (107 atoms): 23 to 86 s each on one H100.", "searches for lower electronic states, and single points in r²SCAN, PBEsol and RPBE, in our DFT code, 9 runs (107 to 108 atoms): 32 to 96 s each on one H100.", "r²SCAN relaxations in our DFT code, of a guest on the host's site, 4 runs (108 atoms): 329 to 543 s each on 8 vCPUs (Intel Xeon).", "r²SCAN relaxation of an element's crystal in our DFT code, 2 runs (2 atoms): 6 to 12 s each on 8 vCPUs (AMD EPYC).", "PBEsol relaxation of an element's crystal in our DFT code, 2 runs (2 atoms): 5 to 8 s each on 8 vCPUs (AMD EPYC).", "RPBE relaxation of an element's crystal in our DFT code, 2 runs (2 atoms): 6 to 8 s each on 8 vCPUs (AMD EPYC)."]}